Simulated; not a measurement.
{"formula": "MgGeBr4", "space_group": "C2/m", "property": "electric field gradients and quadrupole couplings", "method": {"name": "r²SCAN+rVV10", "program": "dft", "known_error": "In our tests on 74 crystals, 83 quadrupole couplings of various elements lay typically 10% from the measured ones, and within 25% four times in five, though small ones can be far off."}, "notes": ["The gradients are for atoms at rest. Vzz is the tensor's principal value of largest size. A coupling is the size of eQVzz/h, for the isotope's tabulated quadrupole moment Q (Stone, IAEA, INDC(NDS)-0833, 2021). A site's number counts its element's sites in the structure's order.", "The remaining notes are on the crystal's structure and ground state.", "The gap of a halide in r²SCAN+rVV10 is typically 25 to 35% too narrow, by our tests."], "caution": "Some of these results are doubtful; see the notes after them.", "structure": {"cell": {"a": 14.239, "b": 3.901, "c": 6.854, "beta": 118.25}, "sites": [["Mg", "2a", 0, 0, 0], ["Ge", "2d", 0, 0.5, 0.5], ["Br", "4i", 0.1246, 0, 0.8053], ["Br", "4i", 0.3789, 0, 0.7249]], "relaxed_in": "r²SCAN+rVV10", "starting_structure": "a calculated one from the Alexandria database"}, "values": {"sites": {"Mg": {"Vzz_1e21_V_per_m2": 0.155, "asymmetry": 0.16, "isotope": "25Mg", "quadrupole_coupling_size_MHz": 0.744, "highest_NQR_line_MHz": 0.222}, "Ge": {"Vzz_1e21_V_per_m2": 0.86, "asymmetry": 0.08, "isotope": "73Ge", "quadrupole_coupling_size_MHz": 4.07, "highest_NQR_line_MHz": 0.679}, "Br1": {"Vzz_1e21_V_per_m2": -5.48, "asymmetry": 0.71, "Vzz_axis": "at 18° to its shortest bond (to Mg)", "isotope": "79Br", "quadrupole_coupling_size_MHz": 40.9, "highest_NQR_line_MHz": 22.1}, "Br2": {"Vzz_1e21_V_per_m2": -5.65, "asymmetry": 0.89, "Vzz_axis": "at 48° to its shortest bond (to Mg)", "isotope": "79Br", "quadrupole_coupling_size_MHz": 42.2, "highest_NQR_line_MHz": 23.7}}}, "ground_state": {"method": "r²SCAN+rVV10", "program": "dft", "energy_above_hull_meV_per_atom": 14, "magnetic_order": "none"}, "notes_on_the_results": {"notes": ["By Löwdin's projections, Br1's p orbital along the axis of Vzz holds 1.88 electrons, and the two across it 1.75 each on average; Br2's p orbital along the axis of Vzz holds 1.90 electrons, and the two across it 1.82 each on average. These counts move charge from anions to cations, so they compare only between sites with like neighbours, and to about 0.03 electron. In our tests an imbalance of under 0.2 electron followed the gradient poorly.", "Where the asymmetry is near 1, Vzz's sign and axis say little."]}, "run_times": {"this_property": ["r²SCAN+rVV10 single point with electric field gradients (6 atoms, 240 k-points): 22 s on 4 vCPUs (Intel Xeon).", "r²SCAN+rVV10 single point (6 atoms, 240 k-points): 17 s on 4 vCPUs (Intel Xeon).", "Together these used 2.6 vCPU-minutes."]}}